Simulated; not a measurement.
{"material": "amorphous Hf₇₆Y₁₆Al₈ oxide", "family": "amorphous high-κ oxides", "design": {"base": "Hf", "second": "Al", "second_percent": 8, "third": "Y", "third_percent": 16, "fourth": null, "fourth_percent": 0, "nitrogen": 0}, "nominal_atomic_percent": {"Al": 2.78, "Hf": 26.39, "O": 65.28, "Y": 5.56}, "method": "The learned potential PET-MAD-S 1.6 cooled 6 melts of about 98 atoms (starting temperature 4300 to 4500 K) at 94 to 99 K/ps, with its pressure corrected to DFT's, to 45% of their starting temperature, and then to 300 K in a few ps. r²SCAN+rVV10 then relaxed each glass's atoms and volume at 0 K. Springs kept the hot anions from pairing. So fast a quench leaves more disorder than a real glass has, and the composition may really crystallise or unmix. VASP then calculated the cells in r²SCAN+rVV10 at one k-point, without spin. A cell counts as relaxed if no force is over 0.15 eV/Å. A learned potential proposes how the ions follow a strain or a field, and directions in which it slides are pinned. That can leave one cell's modulus a fifth too high. The moduli are Voigt's averages, an upper bound. Neighbours are counted within 1.32 times the cation's usual distance to its three nearest anions, and their means are over the cations. The mean bond length averages each kind of bond's median. The formation energy is from the elements' crystals and molecules, whose runs had their own cutoff and k-meshes, with no correction. The electrons' responses are plain r²SCAN's. The spectrum is of independent electrons on a finer mesh, with the empty bands raised by HSE06's shift. Tauc's line is fitted where α is 30,000 to 200,000 per cm, and no gap is given where it ends well below the cells' lowest transitions. The index is at 633 nm, from ε∞ in a finite field, with that spectrum's dispersion.", "check_against_measurements": {"summary": "Against measurements on dense films and bulk glasses of oxides and oxynitrides, this method's mean error, and its root-mean-square error in a change, were: density 1% low and 5% (45 cases); Young's modulus 18% low and 21% (29 cases); index 1% high and 3% (34 cases); dielectric constant κ 3% low and 37% (76 cases); Tauc gap 13% low and 23% (31 cases, and 1 with no value). Over amorphous materials of all sorts, they were 1% high and 2% for 50 bond lengths, and 1% high and 13% for 53 coordination numbers. No formation energy or thermal conductivity was compared.", "properties": {"density": {"bar": "met", "least_change_taken_as_resolved": "12%"}, "Young's modulus": {"bar": "missed, with an error in a change of 21% (23% among films), against a bar of 11% and 64% for predicting no change", "least_change_taken_as_resolved": "26%"}, "refractive index": {"bar": "missed, with an error in a change of 4.1% among films, against a bar of 3.5% and 19% for predicting no change", "least_change_taken_as_resolved": "7%"}, "dielectric constant κ": {"bar": "missed, with an error in a change of 37% (45% among films), against a bar of 15% and 90% for predicting no change", "least_change_taken_as_resolved": "57%"}, "Tauc gap": {"bar": "missed, with an error in a change of 23%, against a bar of 9% and 39% for predicting no change", "least_change_taken_as_resolved": "26%"}, "mean bond length": {"bar": "missed, with an error in a change of 2.7% among films, against a bar of 2% and 22% for predicting no change", "least_change_taken_as_resolved": "4%"}, "mean coordination number": {"bar": "missed, with an error in a change of 13% (15% among films), against a bar of 10% and 69% for predicting no change", "least_change_taken_as_resolved": "17%"}}}, "density_g_per_cm3": {"mean": 8.463, "standard_error": 0.067, "cells": 6}, "youngs_modulus_gpa": {"mean": 140.111, "standard_error": 2.789, "cells": 6}, "refractive_index": {"mean": 2.049, "standard_error": 0.01, "cells": 4}, "static_dielectric_constant": {"mean": 18.475, "standard_error": 1.2, "cells": 4}, "tauc_gap_ev": {"mean": 5.593, "standard_error": 0.086, "cells": 4}, "mean_coordination": {"mean": 6.314, "standard_error": 0.059, "cells": 6}, "mean_bond_length_angstrom": {"mean": 2.125, "standard_error": 0.006, "cells": 6}, "formation_energy_ev_per_atom": {"mean": -3.721, "standard_error": 0.01, "cells": 6}, "reuss_lower_bound_on_youngs_modulus_gpa": 122.509, "neighbours": {"Al": {"O": {"number": 4.625, "median_distance_angstrom": 1.805}}, "Hf": {"O": {"number": 6.353, "median_distance_angstrom": 2.101}}, "O": {"Al": {"number": 0.193, "median_distance_angstrom": 1.805}, "Hf": {"number": 2.581, "median_distance_angstrom": 2.101}, "Y": {"number": 0.581, "median_distance_angstrom": 2.337}}, "Y": {"O": {"number": 6.969, "median_distance_angstrom": 2.337}}}, "spectrum": {"note": "Near and below the gap it includes the defect states that so fast a quench leaves.", "photon_energy_ev": [4.6, 5.1, 5.6, 6.1, 6.6, 7.1, 7.6, 8.1, 8.6], "epsilon_2": [0.0, 0.0, 0.04, 0.352, 1.277, 2.703, 4.072, 4.96, 5.199]}, "notes_on_the_results": {"remarks": ["HSE06's highest filled and lowest empty levels at Γ, which may be a defect's, lie 5.19, 5.76, 5.29, 5.63 eV apart in the cells. It puts the six levels on each side of the gap 1.10 eV further apart, on average, than r²SCAN does.", "Tauc's line is fitted to the cells' mean r²SCAN spectrum of independent electrons, raised by that much, where α is 30,000 to 200,000 cm⁻¹. α first reaches 10,000 cm⁻¹ at 5.80 eV and 100,000 cm⁻¹ at 6.40 eV.", "The cells' own indices are 2.061, 2.061, 2.018, 2.054, and those cells' mean density is 8.489 g/cm³."]}, "run_times": ["melt and quench on the learned potential PET-MAD-S 1.6 (with VASP's single points, to correct its pressure), 6 runs (98 atoms): 5,998 to 8,536 s each on 4 vCPUs (AMD EPYC).", "r²SCAN+rVV10 relaxation in VASP, 6 runs (98 atoms): 480 to 956 s each on 16 vCPUs (AMD EPYC).", "r²SCAN response to a field in VASP, 4 runs (98 atoms): 788 to 2,147 s each on 16 vCPUs (AMD EPYC, Intel Xeon).", "r²SCAN+rVV10 force constants in VASP, 4 runs (98 atoms): 726 to 1,003 s each on 16 vCPUs (AMD EPYC, Intel Xeon).", "r²SCAN+rVV10 elastic constants in VASP, 6 runs (98 atoms): 943 to 1,438 s each on 16 vCPUs (AMD EPYC).", "HSE06 levels in VASP, 4 runs (98 atoms): 186 to 471 s each on 16 vCPUs (AMD EPYC, Intel Xeon).", "r²SCAN optical spectrum in VASP, 4 runs (98 atoms): 691 to 908 s each on 16 vCPUs (AMD EPYC)."]}